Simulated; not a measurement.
{"formula": "Nd8CoGa3", "space_group": "P6_3mc", "property": "orbital make-up of the electronic states", "method": {"name": "r²SCAN, with Löwdin's projections of the states", "program": "our DFT code", "known_error": "In our tests on 61 crystals, our DFT code and VASP agreed within 0.05 eV on a centre and 1 point on a share nine times in ten, but another choice of orbitals often changes a share by 10 to 60% of itself, and typically moves a centre by 0.1 eV, or by 0.3 for an early metal's d and 0.7 for a metal's p."}, "notes": ["Our DFT code projects the states on free atoms' orbitals, made orthogonal by Löwdin's method, and our own script averages over energy, so counts and shares are approximate.", "A shell's centre is the mean energy of the middle 80% of its filled states, over all its element's atoms, and its marks are the means around their 10% and 90% points. Its count includes its share of the bonds, so a formally empty shell has one too.", "Energies are from the Fermi level, and states are counted down to −12 eV, or −17 for Nd 5d, Ga 4s and Ga 4p. A shell may have gaps between its marks, so its centre is a mean and needn't be a level. Weight in a distant band can pull a mark far out, and the centre too.", "Densities of states are of both spins, and are converged to about 5%, except beside narrow peaks and in dips. Those at the Fermi level are averaged over about 0.1 eV, so beside a steep edge they take in its tail.", "The rest of the states lies in shells that aren't named, such as most elements' outer s, or in no orbital, as between the atoms. Most metals' empty p shells aren't projected on, so their neighbours' counts and shares take in part of that weight.", "The d shell of Nd is wide enough to take in part of the neighbours' states, so its weight in the filled states and at the Fermi level can be too high.", "The remaining notes are on the crystal's structure and ground state.", "Nd is calculated as trivalent, with its 4f electrons held in the core, so their moment and levels are left out. Its PAW file is pslibrary's, regenerated with an added f projector that was set by agreement with VASP.", "r²SCAN can give a metal moments that are too large, or that the real one lacks, and can choose the wrong order."], "caution": "The crystal's structure or ground state is in some doubt; see the notes after the results.", "structure": {"cell": {"a": 10.408, "c": 7.09}, "sites": [["Nd", "2a", 0, 0, 0], ["Nd", "2b", "1/3", "2/3", 0.1054], ["Nd", "6c", 0.1707, 0.8293, 0.7834], ["Nd", "6c", 0.4629, 0.5371, 0.4854], ["Co", "2b", "1/3", "2/3", 0.7179], ["Ga", "6c", 0.1643, 0.8357, 0.2366]], "relaxed_in": "r²SCAN", "starting_structure": "a calculated one from the Materials Project"}, "values": {"filled_shells": {"Nd 5d": {"electrons_per_atom": 2.2, "centre_eV": -1.54, "lower_mark_eV": -3.9, "upper_mark_eV": -0.4}, "Co 3d": {"electrons_per_atom": 7.8, "centre_eV": -1.92, "lower_mark_eV": -2.7, "upper_mark_eV": -1.0}, "Ga 4s": {"electrons_per_atom": 1.2, "centre_eV": -6.1, "lower_mark_eV": -6.5, "upper_mark_eV": -5.2}, "Ga 4p": {"electrons_per_atom": 2.3, "centre_eV": -1.56, "lower_mark_eV": -2.6, "upper_mark_eV": -0.6}}, "states_at_the_fermi_level_per_eV_per_atom": 0.25, "mean_states_per_eV_per_atom_in_ranges_from_the_fermi_level": {"−1.5 to 0 eV": 0.91, "−0.3 to 0 eV": 0.42, "0 to 0.3 eV": 0.68, "0 to 1.5 eV": 1.07}, "shares_at_the_fermi_level_percent": {"Nd 5d": 69, "Ga 4p": 15, "Co 3d": 5, "Ga 4s": 1, "the rest": 11}, "states_at_the_fermi_level_per_eV_per_atom_of_its_element": {"Nd 5d": 0.26, "Co 3d": 0.15, "Ga 4s": 0.01, "Ga 4p": 0.15}}, "ground_state": {"method": "r²SCAN", "program": "our DFT code", "energy_above_hull_meV_per_atom": 0, "magnetic_order_without_4f_moments": "ferrimagnetic", "kind_of_order_is_decided_in_this_method": false}, "notes_on_the_results": {"notes": ["Within 1.5 eV of the Fermi level the density of states, per eV and atom and averaged over about 0.1 eV, is highest (1.49) at −1.20 eV. It stays above half of that from −2.78 to −0.33 eV, which reaches beyond those 1.5 eV. Within 1.5 eV of the Fermi level it is lowest (0.25) at the Fermi level.", "The remaining notes are on the crystal's structure and ground state.", "The magnetic order is undecided, since the lowest states are too close to rank with confidence."]}, "run_times": {"this_property": ["Our DFT code, r²SCAN single point with density of states (24 atoms, 80 k-points, 640-point k-mesh for the density of states, spin-polarised): 7.3 min on 16 vCPUs (AMD EPYC)."]}}